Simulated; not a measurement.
{"material": "amorphous Ti₀.₇Si₀.₃O₂ on monolayer WS₂", "family": "amorphous insulators on monolayer channels", "design": {"channel": "WS2", "host": "Ti", "guest": "Si", "share": 0.3, "nitrogen": 0}, "what": "one periodic stack of amorphous Ti₀.₇Si₀.₃O₂ and monolayer WS₂, with two interfaces", "formula": "Ti28W12H8O84S24Si12", "method": "A stack is periodic, with one perfect trigonal prismatic sheet of 12 formula units between the two faces of a film of the insulator. The film was melted and quenched alone by the learned potential PET-MAD, with every mass set to 25 u, and four hydrogens on each face, which extra anions balance (two H₂O in an oxide). Restraints kept it within 21 Å, the anions apart, and each hydrogen on an anion near its face. That potential, with D3's dispersion, laid the sheet on the film and set the stack's height. Then r²SCAN+rVV10 relaxed its atoms for up to about eight steps at Γ, and r²SCAN at one other k-point lined up the sheet and the film's middle by the potentials at their atoms. The insulator's edges are medians over 6 cells of the glass alone, which PET-MAD quenched and r²SCAN relaxed. They are from PBE0 with 1/ε∞ of exact exchange, in one snapshot of PET-MAD's zero-point and 300 K vibrations. The sheet is cut from the 2H crystal, as r²SCAN+rVV10 relaxes that. Its edges are the free sheet's in HSE06, each moved as spin–orbit coupling moves r²SCAN's. The code is our DFT code, but for the crystal, the spin–orbit shifts and the glass's ε∞, which are VASP's.", "check_against_measurements": {"summary": "This method failed its check, against 20 barriers for holes by photoemission on MoS₂ and WS₂ of one or more layers. A change of insulator was 1.31 eV off (root mean square), where 0.5 was allowed and predicting no change gives 1.28. The values were 1.0 eV off, and the worst, one each of TiO₂ and ZnO, 2.5 eV. Three changes of channel on silica were 0.95 eV off, against 0.57. Six conduction edges by internal photoemission were from 0.4 eV too low to 1.4 eV too high. These figures are from before hydrogen was tethered to the anions in the melt. The channel's gap, which the barrier for electrons subtracts, is unchecked, as are the density, the permittivity and the bonds.", "properties": {}}, "caveats": ["The barriers rest on the dipoles of the film's faces, which the potential and the assumed amount of hydrogen set, and the standard errors leave that out. The potential feels no long-range field, and nothing keeps a film unpolarised. So a stack's barriers are for the film's middle, between faces whose own can differ by 2 eV. An insulator that is grown on a sheet may meet it quite differently, and its screening of the sheet's gap isn't included.", "A stack has a gap if r²SCAN gives it over 0.3 eV at its one k-point. The others are averaged in, and the mean is unsound if they are the majority.", "By our own rule, a cell is partly crystallised if its cations' strongest Bragg peak is over half a perfect crystal's. Glassy ones have 0.15 to 0.4 of it, and some lie between.", "The hybrid's gaps of these glasses can miss those of real films by about 2 eV either way. Silica's is 9.9 eV against a measured 8.9 (Afanas'ev and Stesmans, 2000).", "The quick quench leaves defects in some films, such as molecules of water, or silicon with under four anions."], "this_stack": {"electron_barrier_ev": 0.667, "hole_barrier_ev": 3.147, "r2scan_gap_at_one_k_point_ev": 1.916}, "mean_of_all_stacks": {"electron_barrier_ev": 0.587, "hole_barrier_ev": 3.224, "percent_with_a_gap": 100.0}, "partly_crystallised": false, "strongest_bragg_peak_of_the_cations": 0.239, "closest_pair_across_without_hydrogen": {"atoms": "S–O", "angstrom": 3.03}, "hydrogens_on_no_anion": 0, "oxygens_with_two_or_more_hydrogens": 1, "silicons_with_under_four_anions": 0, "quench_ps": 13.8, "structure_from_learned_potential": {"lattice_angstrom": [[10.97, 0.0, 0.0], [-5.485, 9.5, 0.0], [0.0, 0.0, 27.686]], "sites_fractional": [["W", 0.1601, 0.6514, 0.0533], ["S", 0.8268, 0.3186, 0.9963], ["S", 0.8276, 0.3194, 0.1095], ["W", 0.3275, 0.9853, 0.0535], ["S", 0.995, 0.6528, 0.9968], ["S", 0.9939, 0.6522, 0.1095], ["W", 0.1607, 0.1519, 0.0532], ["S", 0.828, 0.8189, 0.9966], ["S", 0.827, 0.8184, 0.1093], ["W", 0.3268, 0.4841, 0.0528], ["S", 0.9943, 0.1516, 0.9965], ["S", 0.9941, 0.1525, 0.1095], ["W", 0.4947, 0.8191, 0.0536], ["S", 0.1607, 0.4856, 0.9965], ["S", 0.1591, 0.4834, 0.1084], ["W", 0.4943, 0.3189, 0.0531], ["S", 0.1615, 0.9853, 0.997], ["S", 0.1609, 0.9855, 0.1097], ["W", 0.6614, 0.6518, 0.0528], ["S", 0.3277, 0.3182, 0.9966], ["S", 0.3279, 0.3194, 0.1095], ["W", 0.8277, 0.9857, 0.0531], ["S", 0.4941, 0.6523, 0.9968], ["S", 0.4941, 0.6515, 0.1085], ["W", 0.6611, 0.1526, 0.0532], ["S", 0.3279, 0.8178, 0.9979], ["S", 0.3272, 0.8183, 0.1098], ["W", 0.8275, 0.4852, 0.0529], ["S", 0.4934, 0.1513, 0.9969], ["S", 0.4942, 0.1527, 0.1096], ["W", 0.9944, 0.819, 0.0532], ["S", 0.6605, 0.485, 0.9965], ["S", 0.6609, 0.4859, 0.1094], ["W", 0.9928, 0.3176, 0.0527], ["S", 0.6603, 0.9851, 0.9969], ["S", 0.6612, 0.986, 0.1096], ["O", 0.2426, 0.53, 0.4837], ["O", 0.9324, 0.585, 0.262], ["O", 0.6255, 0.5373, 0.3995], ["O", 0.5764, 0.0304, 0.5815], ["Ti", 0.469, 0.0105, 0.6427], ["O", 0.6468, 0.199, 0.6616], ["O", 0.3741, 0.905, 0.8062], ["O", 0.9062, 0.6563, 0.463], ["Si", 0.7638, 0.8448, 0.3857], ["Si", 0.8093, 0.231, 0.6631], ["Ti", 0.4719, 0.897, 0.7534], ["O", 0.7715, 0.4664, 0.5354], ["Si", 0.6136, 0.8126, 0.6646], ["Ti", 0.1187, 0.3065, 0.3051], ["O", 0.1307, 0.211, 0.4375], ["O", 0.2601, 0.7521, 0.4283], ["O", 0.6619, 0.9877, 0.2989], ["O", 0.2771, 0.7683, 0.5317], ["O", 0.3218, 0.8383, 0.6288], ["O", 0.3006, 0.9208, 0.9048], ["O", 0.0519, 0.0292, 0.5074], ["O", 0.6464, 0.9681, 0.7785], ["O", 0.4185, 0.7153, 0.7506], ["O", 0.8448, 0.156, 0.7063], ["O", 0.1265, 0.7245, 0.3456], ["Ti", 0.4517, 0.447, 0.3759], ["Ti", 0.078, 0.5501, 0.6594], ["O", 0.7568, 0.1862, 0.4618], ["O", 0.3192, 0.4922, 0.5694], ["O", 0.1416, 0.1535, 0.3346], ["O", 0.1528, 0.0024, 0.6927], ["Ti", 0.1788, 0.8391, 0.6989], ["Ti", 0.2782, 0.5448, 0.7348], ["O", 0.217, 0.9617, 0.393], ["O", 0.0822, 0.8218, 0.7552], ["O", 0.3688, 0.957, 0.7113], ["Si", 0.7224, 0.024, 0.5883], ["O", 0.0122, 0.3914, 0.4166], ["Si", 0.1273, 0.1951, 0.4985], ["O", 0.8609, 0.4893, 0.3674], ["Ti", 0.5132, 0.8345, 0.3253], ["Ti", 0.6214, 0.0885, 0.5053], ["O", 0.2367, 0.3637, 0.2557], ["O", 0.9085, 0.399, 0.6652], ["Si", 0.9198, 0.589, 0.5135], ["Ti", 0.4069, 0.4808, 0.5052], ["Si", 0.3889, 0.3308, 0.7498], ["O", 0.5373, 0.5517, 0.2127], ["Ti", 0.3601, 0.7497, 0.4806], ["O", 0.4824, 0.4886, 0.311], ["O", 0.9676, 0.4457, 0.7788], ["O", 0.7318, 0.8439, 0.7058], ["O", 0.4234, 0.2416, 0.711], ["O", 0.4922, 0.6565, 0.6521], ["Ti", 0.1278, 0.4652, 0.5385], ["O", 0.761, 0.859, 0.444], ["O", 0.8729, 0.1881, 0.8065], ["O", 0.4234, 0.6964, 0.2827], ["Ti", 0.8224, 0.3144, 0.4125], ["O", 0.1465, 0.6473, 0.723], ["O", 0.6003, 0.7716, 0.3669], ["O", 0.2134, 0.4609, 0.7918], ["Ti", 0.0006, 0.5594, 0.3185], ["O", 0.8548, 0.3588, 0.8679], ["O", 0.528, 0.4053, 0.7848], ["O", 0.751, 0.0135, 0.5309], ["O", 0.3995, 0.8907, 0.3528], ["O", 0.1844, 0.9494, 0.5803], ["O", 0.6969, 0.883, 0.614], ["Ti", 0.412, 0.5304, 0.2594], ["O", 0.075, 0.4543, 0.3056], ["Ti", 0.9949, 0.9022, 0.557], ["O", 0.837, 0.1706, 0.6126], ["O", 0.8499, 0.7628, 0.3748], ["O", 0.8026, 0.7879, 0.5388], ["O", 0.5604, 0.4653, 0.5011], ["O", 0.7174, 0.3954, 0.4438], ["O", 0.5594, 0.9219, 0.682], ["O", 0.2072, 0.4909, 0.6699], ["Ti", 0.1942, 0.0896, 0.6322], ["O", 0.8461, 0.002, 0.3634], ["Ti", 0.1777, 0.7773, 0.5846], ["O", 0.5101, 0.9315, 0.4736], ["O", 0.3753, 0.4493, 0.719], ["O", 0.3011, 0.5979, 0.204], ["Ti", 0.5509, 0.3138, 0.6641], ["O", 0.1638, 0.9912, 0.828], ["Ti", 0.1198, 0.0235, 0.7674], ["O", 0.6973, 0.2972, 0.7872], ["Ti", 0.8082, 0.5954, 0.4057], ["O", 0.0652, 0.7213, 0.6484], ["O", 0.5102, 0.426, 0.6274], ["O", 0.0526, 0.2774, 0.5227], ["Si", 0.8449, 0.3223, 0.8103], ["O", 0.2915, 0.2862, 0.5119], ["O", 0.9496, 0.0005, 0.7719], ["O", 0.9969, 0.7184, 0.5514], ["Si", 0.6443, 0.379, 0.4973], ["O", 0.5066, 0.6978, 0.504], ["O", 0.8177, 0.5746, 0.7853], ["Ti", 0.6968, 0.8304, 0.504], ["O", 0.3995, 0.1267, 0.6305], ["Ti", 0.2084, 0.1244, 0.3871], ["O", 0.9344, 0.1793, 0.2909], ["O", 0.2398, 0.2152, 0.7724], ["O", 0.0059, 0.0047, 0.6077], ["O", 0.3892, 0.2607, 0.3853], ["O", 0.2416, 0.415, 0.3622], ["O", 0.7751, 0.2003, 0.3605], ["Ti", 0.7995, 0.0029, 0.7438], ["O", 0.3843, 0.4798, 0.436], ["Si", 0.2503, 0.8358, 0.3807], ["O", 0.6852, 0.4356, 0.7075], ["Ti", 0.1823, 0.4048, 0.423], ["O", 0.1147, 0.5637, 0.5935], ["O", 0.2356, 0.2651, 0.6347], ["Si", 0.8056, 0.0948, 0.3275], ["O", 0.5569, 0.2139, 0.5108], ["Ti", 0.2304, 0.8764, 0.8438], ["Si", 0.6808, 0.4297, 0.7661], ["Ti", 0.3676, 0.4679, 0.6325], ["O", 0.0073, 0.5073, 0.5078], ["Ti", 0.0051, 0.629, 0.7802], ["O", 0.0849, 0.6891, 0.8381], ["H", 0.8715, 0.624, 0.2592], ["H", 0.2808, 0.6556, 0.225], ["H", 0.5335, 0.5934, 0.1824], ["H", 0.2117, 0.5217, 0.193], ["H", 0.9182, 0.4559, 0.8759], ["H", 0.8561, 0.1363, 0.8361], ["H", 0.3945, 0.9408, 0.9122], ["H", 0.133, 0.3678, 0.7955]]}, "structure_after_r2scan": {"lattice_angstrom": [[10.97, 0.0, 0.0], [-5.485, 9.5, 0.0], [0.0, 0.0, 27.686]], "sites_fractional": [["W", 0.133, 0.6135, 0.0498], ["S", 0.7994, 0.28, 0.9931], ["S", 0.7999, 0.2806, 0.1065], ["W", 0.2996, 0.947, 0.0496], ["S", 0.9668, 0.6136, 0.9929], ["S", 0.9663, 0.614, 0.1063], ["W", 0.1332, 0.1137, 0.0495], ["S", 0.8004, 0.7808, 0.9926], ["S", 0.7998, 0.7803, 0.106], ["W", 0.2995, 0.4465, 0.0494], ["S", 0.9665, 0.1137, 0.9927], ["S", 0.9661, 0.1131, 0.1062], ["W", 0.4665, 0.7807, 0.0496], ["S", 0.1326, 0.4468, 0.9929], ["S", 0.1322, 0.4457, 0.106], ["W", 0.4666, 0.2809, 0.0497], ["S", 0.1335, 0.9472, 0.9928], ["S", 0.133, 0.9471, 0.1062], ["W", 0.6339, 0.6136, 0.049], ["S", 0.2999, 0.2802, 0.9928], ["S", 0.2997, 0.2805, 0.1063], ["W", 0.7997, 0.947, 0.0494], ["S", 0.4663, 0.6138, 0.9927], ["S", 0.4673, 0.6138, 0.1052], ["W", 0.6333, 0.114, 0.0499], ["S", 0.2994, 0.7794, 0.9934], ["S", 0.2999, 0.7807, 0.1064], ["W", 0.7998, 0.447, 0.0497], ["S", 0.467, 0.1143, 0.9934], ["S", 0.4662, 0.114, 0.1064], ["W", 0.9667, 0.7806, 0.0494], ["S", 0.6334, 0.4465, 0.9926], ["S", 0.6335, 0.4475, 0.1062], ["W", 0.9658, 0.2797, 0.0496], ["S", 0.6327, 0.9476, 0.9928], ["S", 0.6335, 0.947, 0.1063], ["O", 0.2519, 0.5393, 0.486], ["O", 0.9471, 0.5928, 0.2619], ["O", 0.6363, 0.5496, 0.4003], ["O", 0.6007, 0.0622, 0.5795], ["Ti", 0.4798, 0.022, 0.6406], ["O", 0.6562, 0.2107, 0.6621], ["O", 0.3743, 0.9248, 0.8007], ["O", 0.9173, 0.6682, 0.4647], ["Si", 0.7709, 0.8573, 0.3875], ["Si", 0.8194, 0.2445, 0.6648], ["Ti", 0.4774, 0.9071, 0.7518], ["O", 0.7781, 0.4756, 0.5361], ["Si", 0.624, 0.8268, 0.6635], ["Ti", 0.1303, 0.3157, 0.3077], ["O", 0.1418, 0.2231, 0.4394], ["O", 0.2783, 0.7572, 0.4243], ["O", 0.675, 0.9985, 0.2987], ["O", 0.2699, 0.7761, 0.525], ["O", 0.3599, 0.8554, 0.6151], ["O", 0.3218, 0.9408, 0.9021], ["O", 0.0641, 0.0407, 0.5096], ["O", 0.6484, 0.9712, 0.7784], ["O", 0.4204, 0.7248, 0.7507], ["O", 0.854, 0.1735, 0.7095], ["O", 0.1402, 0.741, 0.3442], ["Ti", 0.4624, 0.4589, 0.3768], ["Ti", 0.0876, 0.5642, 0.6613], ["O", 0.7686, 0.1999, 0.4619], ["O", 0.3286, 0.5025, 0.5716], ["O", 0.1529, 0.1622, 0.3377], ["O", 0.1573, 0.014, 0.6967], ["Ti", 0.176, 0.85, 0.7046], ["Ti", 0.283, 0.5514, 0.7364], ["O", 0.2329, 0.9729, 0.3956], ["O", 0.0858, 0.8338, 0.7619], ["O", 0.3667, 0.9512, 0.7049], ["Si", 0.7393, 0.0443, 0.5875], ["O", 0.0228, 0.4015, 0.4176], ["Si", 0.138, 0.2065, 0.5003], ["O", 0.8761, 0.5057, 0.3686], ["Ti", 0.5241, 0.8462, 0.3241], ["Ti", 0.6314, 0.1032, 0.505], ["O", 0.2455, 0.3712, 0.258], ["O", 0.9167, 0.4136, 0.6661], ["Si", 0.9282, 0.599, 0.5153], ["Ti", 0.4172, 0.4935, 0.5068], ["Si", 0.3957, 0.34, 0.7504], ["O", 0.5434, 0.5618, 0.2134], ["Ti", 0.37, 0.7587, 0.4794], ["O", 0.4908, 0.5012, 0.3122], ["O", 0.9723, 0.4505, 0.7912], ["O", 0.746, 0.86, 0.7034], ["O", 0.4312, 0.2494, 0.7123], ["O", 0.5025, 0.6691, 0.6533], ["Ti", 0.1366, 0.4763, 0.5404], ["O", 0.7633, 0.8673, 0.446], ["O", 0.8631, 0.1885, 0.8123], ["O", 0.4326, 0.7084, 0.2814], ["Ti", 0.8335, 0.3278, 0.4125], ["O", 0.1391, 0.6486, 0.7274], ["O", 0.6087, 0.7831, 0.3671], ["O", 0.2212, 0.4672, 0.7931], ["Ti", 0.0138, 0.5722, 0.3192], ["O", 0.8151, 0.3369, 0.8731], ["O", 0.5349, 0.4184, 0.7851], ["O", 0.7684, 0.0311, 0.5305], ["O", 0.4145, 0.9095, 0.351], ["O", 0.1943, 0.9612, 0.5819], ["O", 0.6993, 0.896, 0.6116], ["Ti", 0.4195, 0.5409, 0.2599], ["O", 0.0872, 0.4648, 0.3091], ["Ti", 0.0038, 0.9114, 0.5586], ["O", 0.8535, 0.1836, 0.6156], ["O", 0.8598, 0.7779, 0.377], ["O", 0.8121, 0.7993, 0.5402], ["O", 0.5716, 0.4798, 0.5006], ["O", 0.7285, 0.4089, 0.4438], ["O", 0.5709, 0.9361, 0.6823], ["O", 0.2156, 0.5052, 0.6714], ["Ti", 0.2011, 0.0984, 0.6347], ["O", 0.8533, 0.0162, 0.3665], ["Ti", 0.1944, 0.7914, 0.583], ["O", 0.5206, 0.9417, 0.4752], ["O", 0.3806, 0.4573, 0.7187], ["O", 0.2993, 0.5913, 0.2029], ["Ti", 0.5591, 0.3245, 0.6651], ["O", 0.1657, 0.0075, 0.8326], ["Ti", 0.1218, 0.035, 0.7719], ["O", 0.699, 0.3044, 0.7853], ["Ti", 0.8205, 0.6098, 0.4068], ["O", 0.0953, 0.7447, 0.6496], ["O", 0.5175, 0.4358, 0.628], ["O", 0.0628, 0.2877, 0.5251], ["Si", 0.8348, 0.3216, 0.8156], ["O", 0.3027, 0.2988, 0.5132], ["O", 0.9503, 0.0113, 0.7748], ["O", 0.0041, 0.7268, 0.5541], ["Si", 0.6532, 0.3913, 0.4968], ["O", 0.5136, 0.7087, 0.5063], ["O", 0.8245, 0.5819, 0.7881], ["Ti", 0.7043, 0.8426, 0.5065], ["O", 0.4063, 0.1362, 0.6314], ["Ti", 0.2219, 0.1356, 0.3899], ["O", 0.9466, 0.1893, 0.2928], ["O", 0.2467, 0.2266, 0.7733], ["O", 0.0123, 0.0109, 0.6102], ["O", 0.402, 0.2734, 0.3879], ["O", 0.253, 0.4252, 0.3639], ["O", 0.7841, 0.2145, 0.36], ["Ti", 0.8043, 0.0129, 0.7439], ["O", 0.3954, 0.4946, 0.4371], ["Si", 0.2658, 0.8491, 0.3794], ["O", 0.6917, 0.4495, 0.708], ["Ti", 0.1939, 0.417, 0.4246], ["O", 0.1282, 0.58, 0.595], ["O", 0.2426, 0.2738, 0.6366], ["Si", 0.8153, 0.1066, 0.3287], ["O", 0.5624, 0.2251, 0.5089], ["Ti", 0.2389, 0.8942, 0.8436], ["Si", 0.6874, 0.4414, 0.7667], ["Ti", 0.3772, 0.479, 0.6344], ["O", 0.0133, 0.514, 0.5099], ["Ti", 0.0129, 0.6339, 0.7858], ["O", 0.0996, 0.7061, 0.8418], ["H", 0.9026, 0.6472, 0.2545], ["H", 0.2853, 0.6641, 0.2167], ["H", 0.5333, 0.5922, 0.1815], ["H", 0.207, 0.5123, 0.1961], ["H", 0.8169, 0.421, 0.8844], ["H", 0.8304, 0.1266, 0.8398], ["H", 0.4115, 0.9516, 0.9105], ["H", 0.14, 0.3777, 0.8009]]}, "definitions": "The barrier for holes is the channel's valence edge less the insulator's, and that for electrons is the insulator's conduction edge less the channel's. By our own rule, the glass's valence edge passes over one filled level for every 20 anions, which in oxides usually puts it 0.2 to 0.7 eV under the highest, and with nitrogen can put it further. Its conduction edge passes over up to as many empty levels that are spread over fewer than ten atoms.", "run_times": ["r²SCAN and HSE06 on the channel in our DFT code, 2 runs (3 to 12 atoms): 22 to 28 s each on 16 vCPUs (AMD EPYC, Intel Xeon).", "melt, quench and vibrations of the glass with PET-MAD, 6 runs (108 atoms): 1,566 to 6,342 s each on 4 vCPUs (AMD EPYC, Intel Xeon).", "r²SCAN relaxation of the glass in our DFT code, 6 runs (108 atoms): 240 to 844 s each on 16 vCPUs (AMD EPYC, Intel Xeon).", "levels of the glass in our DFT code, once with HSE06 and twice with dielectric-dependent PBE0, 6 runs (108 atoms): 323 to 597 s each on 16 vCPUs (AMD EPYC, Intel Xeon).", "melt and quench of the film with PET-MAD, 16 runs (132 atoms): 2,001 to 2,601 s each on 4 vCPUs (AMD EPYC).", "relaxation of the sheet on the film with PET-MAD and D3, 16 runs (168 atoms): 428 to 1,498 s each on 4 vCPUs (AMD EPYC).", "r²SCAN+rVV10 relaxation of the stack in our DFT code, 16 runs (168 atoms): 64 to 154 s each on 16 vCPUs (AMD EPYC, Intel Xeon)."]}